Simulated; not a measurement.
{"formula": "Li8N2Po", "space_group": "I4_1md", "property": "effective masses", "method": {"name": "r²SCAN without spin–orbit coupling or phonons, as the bare bands' conductivity masses, averaged over each edge's carriers at 300 K", "program": "The DFT code and BoltzTraP2 26.3.1", "known_error": "Without spin–orbit coupling, masses in compounds of Tl, Pb, Bi, Po or At can be far off, and in our tests on two lead chalcogenides were about four times the measured ones or more."}, "notes": ["A carrier's mass is the harmonic mean over directions.", "The distance to the next band is the least at one k-point, among the states within 0.1 eV of the edge.", "Spin–orbit coupling on its heavy atoms can change the masses markedly.", "The remaining notes are on the crystal's structure and ground state.", "Nearly all the compounds of Po from which the hull is built are copies of like elements' compounds, so a missing competing phase is likelier than usual.", "Without spin–orbit coupling, the gap in r²SCAN of a compound of Pb, Bi or Po can be far wider than the real one, as it is in PbTe and Bi₂Te₃.", "With spin–orbit coupling a gap in r²SCAN is usually too narrow, so it needn't be nearer the real one than the gap without."], "values": {"electron_mass_mₑ": 0.28, "electron_density_of_states_mass_mₑ": 0.27, "effective_density_of_conduction_states_at_300_K_per_cm3": 3.5e+18, "conduction_bottom_at": "Γ", "distance_to_the_next_conduction_band_eV": 0.97, "hole_mass_mₑ": 1.9, "hole_masses_by_direction_mₑ": {"in the ab plane": 1.9, "along c": 1.8}, "hole_density_of_states_mass_mₑ": 3.0, "effective_density_of_valence_states_at_300_K_per_cm3": 1.3e+20, "valence_top_at": "Γ", "distance_to_the_next_valence_band_eV": 0.0}, "structure": {"cell": {"a": 7.234, "c": 10.31}, "sites": [["Li", "4a", 0, 0, 0], ["Li", "4a", 0, 0, 0.4163], ["Li", "8b", 0, 0.1543, 0.1812], ["Li", "16c", 0.1852, 0.25, 0.5439], ["N", "8b", 0, 0.2695, 0.3733], ["Po", "4a", 0, 0, 0.7278]], "relaxed_in": "r²SCAN", "starting_structure": "a guess, made by putting other elements into another crystal's structure, with its cell estimated from like compounds, by learned potentials and a fit to DFT's volumes"}, "ground_state": {"method": "r²SCAN", "program": "dft", "energy_above_hull_meV_per_atom": 0, "magnetic_order": "none"}, "run_times": {"this_property": ["r²SCAN single point with band energies (22 atoms, 75 k-points, bands at 27 k-points): 38 s on 4 vCPUs (Intel Xeon).", "r²SCAN single point with band energies, 5 runs (22 atoms, 75 k-points): from 10 s (bands at 40 k-points) to 54 s (bands at 320 k-points) on 16 vCPUs (Intel Xeon), summing to 2.7 min.", "BoltzTraP2, band interpolation and Boltzmann transport (22 atoms, 4 bands, 323 irreducible k-points): 9 s on 4 vCPUs (Intel Xeon).", "Together these used 46 vCPU-minutes."]}}